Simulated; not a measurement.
{"formula": "AgCrSe2", "space_group": "P6_3/mmc", "property": "magnetic ordering temperature, exchange couplings and magnons", "method": {"name": "r²SCAN fit to collinear orders' energies, with a classical Monte Carlo", "program": "The DFT code and UppASD 6.0.2", "known_error": "On insulators in our tests, it came within a quarter of the measured ordering temperature for 8 of 17, and was mostly too high."}, "notes": ["The couplings are from the energies of collinear orders, with the relaxed crystal held. 11 runs were made, in cells of up to 32 atoms. The k-meshes have 24 to 128 points.", "The magnons are from linear spin-wave theory without anisotropy.", "The Curie–Weiss temperature is much rougher than an ordering temperature, and can have the wrong sign where couplings compete.", "A coupling's neighbours are the number of such pairs that an atom of its first site has, on average.", "With the same couplings, quantum spins S would have mean-field and Curie–Weiss temperatures (S + 1)/S times as large as these classical ones.", "For Cr, Mn, Fe and Ni, r²SCAN's couplings are about 1.2 to 2.2 times too strong (judging by Alaei et al., arXiv:2504.15764). Classical spins order too low, which partly hides that in the temperature.", "The remaining notes are on the crystal's structure and ground state.", "The crystal lies 11 meV per atom above another structure of this formula, a measured one (COD 9012117) in space group R3m.", "r²SCAN can choose the wrong magnetic order, or give one to a crystal that really has none."], "caution": "The crystal's structure or ground state is in some doubt; see the notes after the results.", "structure": {"cell": {"a": 3.714, "c": 15.273}, "sites": [["Ag", "2c", "1/3", "2/3", 0.25], ["Cr", "2a", 0, 0, 0], ["Se", "4f", "1/3", "2/3", 0.0879]], "relaxed_in": "r²SCAN", "starting_structure": "a calculated one from the Alexandria database"}, "values": {"neel_temperature_K": 121, "mean_field_temperature_K": 208, "curie_weiss_temperature_K": 179, "model_keeps_the_order": true, "magnon_bandwidth_meV": 56, "fastest_magnon_speed_km_per_s": 2.9, "mean_spins_with_what_they_induce_μB": {"Cr": 3.0}, "chief_couplings": [{"pair": "Cr–Cr", "distance_Å": 3.71, "neighbours": 6, "spins": "parallel", "J_meV": 9.5}, {"pair": "Cr–Cr", "distance_Å": 6.43, "neighbours": 6, "spins": "parallel", "J_meV": 0.6}, {"pair": "Cr–Cr", "distance_Å": 7.43, "neighbours": 6, "spins": "parallel", "J_meV": -1.8}, {"pair": "Cr–Cr", "distance_Å": 7.64, "neighbours": 2, "spins": "opposed", "J_meV": -1.9}]}, "measured": ["Measured on CrAgSe2 (R3m): Curie-Weiss temperature 75 K (from the magnetic susceptibility, on a single crystal)."], "ground_state": {"method": "r²SCAN", "program": "dft", "energy_above_hull_meV_per_atom": 11, "magnetic_order": "antiferromagnetic"}, "notes_on_the_results": {"notes": ["They are fitted to E = −Σ J e·e over pairs of unit vectors, so a positive J favours parallel spins. There are 4 couplings, out to 7.6 Å, which take in those of longer bonds. The fit misses the energies by 0.17 meV per spin, where those energies span 44 meV per spin.", "All of one atom's couplings add up to: Cr +53.8 meV. In such a sum each counts as positive where it favours this order. In the model, parallel spins lie 3.8 meV per spin above this order, with the structure held.", "In the model this order is stable against every small turn, so no spiral, canting or other order lies lower.", "The remaining notes are on the crystal's structure and ground state.", "Without a U, the gap in r²SCAN of a compound with moments on an open d shell can be several times too narrow."]}, "run_times": {"this_property": ["r²SCAN single point, 5 runs (spin-polarised): from 24 s (8 atoms, 128 k-points) to 84 s (16 atoms, 48 k-points) on 4 vCPUs (Intel Xeon), summing to 4.9 min.", "r²SCAN single point, 6 runs (32 atoms, spin-polarised): from 29 s (28 k-points) to 58 s (24 k-points) on 16 vCPUs (Intel Xeon), summing to 4.3 min.", "UppASD, classical Heisenberg Monte Carlo temperature scan with the model's ground state and spin waves (2 spins and 20 couplings per cell, supercells of some thousands of spins): 20 s on 16 vCPUs (AMD EPYC).", "Together these used 93 vCPU-minutes."]}}